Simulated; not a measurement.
{"formula": "Sr5(BO3)3Cl", "space_group": "C222_1", "property": "large polarons", "method": {"name": "r²SCAN, by Fröhlich's model and Feynman's solution of it, from the band masses, the Born charges and the vibrations at Γ", "program": "dft", "known_error": "In our tests on six simple semiconductors and halides, the electrons' coupling lay within 20% of the value that follows from measurements in five (listed by Devreese, arXiv:cond-mat/0004497) and was half of it in CuCl (whose measured phonon we took from memory), and holes, edges of d or f bands and compounds of Pb, Bi or Po weren't tested."}, "notes": ["Masses are in electron masses, at the polar phonons' energy from each band edge, and α is the Fröhlich coupling. The model leaves out short-range forces, which can trap a carrier whatever its α.", "Here k is in the reciprocal vectors of the cell that is given.", "The remaining notes are on the crystal's structure and ground state.", "The gap in r²SCAN is typically 20 to 30% too narrow, by our tests."], "caution": "Some of these results are doubtful; see the notes after them.", "values": {"electron_frohlich_coupling": 3.16, "electron_polaron_binding_meV": 158, "electron_polaron_mass_m_e": 1.1, "hole_frohlich_coupling": 8.36, "hole_polaron_binding_meV": null, "hole_polaron_mass_m_e": null, "mean_longitudinal_polar_phonon_meV": 48}, "structure": {"cell": {"a": 10.015, "b": 14.205, "c": 7.429}, "sites": [["Sr", "4a", 0.2391, 0, 0], ["Sr", "4b", 0, 0.3655, 0.25], ["Sr", "4b", 0, 0.6378, 0.25], ["Sr", "8c", 0.1333, 0.1284, 0.5633], ["B", "4a", 0.6298, 0, 0], ["B", "8c", 0.1971, 0.212, 0.971], ["O", "4a", 0.4909, 0, 0], ["O", "8c", 0.1178, 0.1471, 0.8852], ["O", "8c", 0.1459, 0.2994, 0.0135], ["O", "8c", 0.1703, 0.3097, 0.5105], ["O", "8c", 0.1957, 0.4997, 0.1624], ["Cl", "4b", 0, 0.0528, 0.25]], "relaxed_in": "r²SCAN", "starting_structure": "a measured one from the Crystallography Open Database"}, "ground_state": {"method": "r²SCAN", "program": "dft", "energy_above_hull_meV_per_atom": 0, "magnetic_order": "none"}, "notes_on_the_results": {"notes": ["ε∞ is 2.93 and ε₀ is 9.55, and 1/ε∞ − 1/ε₀, as a mean over directions, is 0.236. The longitudinal polar modes that screen most lie between 29 and 164 meV. One mean stands for them only roughly.", "Electrons, at Γ: the conductivity mass is 0.57, and α uses ⟨√m⟩² = 0.57. Summed over the polar modes, α is 3.16, and with a mean phonon of 48 meV the length √(ħ/2mω) is 11.8 Å. The polaron is bound by 158 meV, and its mass is 1.1.", "Holes, at the zone-boundary point k = (0.5, 0.5, 0): the conductivity mass is 3.0, and α uses ⟨√m⟩² = 3.8. Summed over the polar modes, α is 8.36, and with a mean phonon of 47 meV the length √(ħ/2mω) is 4.6 Å. The polaron is bound by 486 meV, and its mass is 570. With the band's anisotropy, the coupling is taken to add to the polaron's mass as α = 11.07 would in a round band. By direction and band, the masses run from about 1.8 to 30 or more, so one mass stands for them only roughly. The polaron's binding and mass count as no value, since so strongly coupled a carrier may well trap itself and hop, which a large polaron's model doesn't describe."]}, "run_times": {"this_property": ["r²SCAN DFPT Γ-point phonons, permittivity and Born charges with their ground state (36 atoms, 3×3×3 k-mesh, further k-points of its own for the field's response): 7.0 min on 16 vCPUs (Intel Xeon).", "r²SCAN single point with band energies, 2 runs (36 atoms, 3×3×3 k-mesh): 32 s (bands at 56 k-points) and 34 s (bands at 91 k-points) on 16 vCPUs (AMD EPYC).", "Together these used 2.2 vCPU-hours."]}}